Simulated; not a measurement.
{"material": "amorphous Al₅₁La₃₃Ta₁₆ oxide", "nominal_atomic_percent": {"Al": 19.17, "La": 12.41, "O": 62.41, "Ta": 6.02}, "how_its_cells_were_made": "The learned potential PET-MAD-S 1.6 cooled 6 melts of about 100 atoms (starting temperature 3500 to 3800 K) at 76 to 83 K/ps, with its pressure corrected to DFT's, to 45% of their starting temperature, and then to 300 K in a few ps. VASP, in r²SCAN+rVV10 without spin, then relaxed each glass's atoms and volume at 0 K. Springs kept the hot anions from pairing. So fast a quench leaves more disorder than a real glass has, and the composition may really crystallise or unmix.", "cell": "Number 3 of 6. One cell's values scatter about the glass's.", "atoms_in_the_cell": {"Al": 19, "La": 13, "O": 63, "Ta": 6}, "structure": {"method": "A learned potential's quench, last relaxed in r²SCAN+rVV10 by our DFT code.", "cubic_cell_side_angstrom": 11.176, "positions_angstrom": {"Al": [[9.09, 10.34, 7.01], [6.09, 0.35, 5.92], [1.43, 9.36, 7.56], [9.61, 10.92, 4.07], [6.99, 8.66, 6.4], [7.59, 5.27, 8.6], [10.0, 7.52, 7.73], [4.68, 9.65, 8.31], [8.21, 2.5, 5.05], [10.88, 7.82, 0.28], [0.35, 0.91, 7.7], [10.06, 10.4, 9.75], [2.32, 3.31, 6.65], [0.43, 9.17, 4.59], [6.84, 3.56, 2.17], [5.47, 9.57, 0.48], [10.29, 6.61, 3.18], [3.17, 0.63, 7.06], [2.88, 7.76, 0.33]], "La": [[6.95, 5.45, 4.96], [1.51, 4.65, 0.78], [11.02, 3.28, 3.94], [10.31, 4.1, 7.8], [4.25, 8.76, 4.03], [9.21, 4.73, 0.36], [5.34, 5.87, 0.52], [3.99, 2.25, 3.65], [2.62, 10.75, 10.59], [7.4, 1.56, 10.15], [7.6, 7.89, 2.58], [4.45, 6.08, 8.31], [7.56, 8.35, 9.61]], "O": [[5.21, 2.45, 10.08], [11.0, 10.29, 3.22], [9.76, 8.88, 10.6], [7.72, 2.92, 0.73], [0.29, 7.4, 4.21], [10.93, 6.36, 6.82], [2.54, 6.64, 7.21], [2.88, 6.73, 4.43], [6.62, 5.47, 7.19], [5.06, 4.12, 2.22], [8.78, 6.59, 4.06], [7.69, 3.61, 3.74], [10.84, 3.22, 10.05], [4.54, 4.53, 4.8], [8.59, 8.39, 7.12], [6.79, 1.9, 5.86], [3.24, 1.98, 5.94], [3.76, 9.22, 0.79], [7.39, 10.39, 6.27], [10.81, 5.07, 2.56], [5.68, 9.49, 2.4], [0.89, 0.16, 0.93], [10.98, 8.97, 8.2], [2.94, 9.42, 8.46], [5.32, 10.05, 9.88], [10.07, 9.89, 5.46], [11.14, 6.11, 11.0], [7.42, 5.37, 1.65], [3.36, 3.85, 7.97], [10.92, 2.68, 1.48], [3.19, 1.13, 8.73], [9.29, 3.68, 5.83], [8.54, 10.44, 8.81], [6.39, 7.99, 4.95], [3.89, 7.2, 10.19], [1.43, 4.52, 5.68], [4.72, 10.91, 6.96], [6.5, 11.09, 0.75], [9.91, 0.74, 7.2], [9.9, 7.58, 1.77], [6.53, 8.13, 0.43], [5.77, 8.4, 7.69], [3.47, 4.56, 10.53], [8.14, 10.43, 3.2], [2.1, 9.73, 3.86], [1.4, 8.55, 6.02], [5.23, 6.71, 2.99], [8.28, 3.74, 9.09], [0.93, 2.54, 7.43], [6.57, 6.02, 9.77], [3.35, 0.43, 2.17], [9.38, 1.44, 4.26], [1.56, 11.05, 6.91], [1.32, 8.53, 0.13], [2.46, 4.07, 2.92], [6.18, 1.86, 2.65], [2.06, 2.22, 10.85], [0.41, 0.22, 9.4], [5.37, 11.14, 4.33], [1.43, 1.52, 3.77], [9.06, 6.35, 8.73], [9.6, 0.67, 10.86], [2.98, 6.41, 1.52]], "Ta": [[3.5, 2.87, 9.65], [1.6, 0.03, 2.72], [3.81, 5.42, 3.34], [1.42, 6.52, 5.79], [0.01, 1.7, 11.11], [6.52, 0.03, 2.67]]}}, "density": {"method": "The volume that VASP's r²SCAN+rVV10 gave after the learned potential's quench.", "known_error": "It was 4% from the measured density (root mean square) in 45 oxide glasses and dense films.", "g_per_cm3": 5.25}, "thermal_conductivity": {"method": "Calculated by the harmonic theory of Allen and Feldman, in r²SCAN+rVV10 without spin, by our plane-wave PAW DFT code. That relaxed the cell's atoms again at its volume, to 0.003 eV/Å, and found its force constants by perturbation theory, at 500 eV and Γ. They were interpolated to 4×4×4 wavevectors, with the long-ranged forces of the Born charges. A mode's diffusivity sums its couplings to the others by the heat flux, and we gave that sum's delta function a Gaussian's standard deviation of 1.1 meV, which is four spacings of the lower half of the modes. The modes have Bose–Einstein statistics, and the structure is frozen at every temperature. Anharmonicity, the long free paths of sound waves, any electrons' heat and a film's interfaces are left out.", "known_error": "It usually reads low, and it failed its check on films. For about 55 bulk oxide glasses at room temperature, it gave a median 0.8 of the measured value, and 0.65 to 1.1 for eight in ten. About a quarter of those were measured as diffusivities, which we multiplied by our own heat capacities. For 19 oxide and nitride films the median was 0.8 too, but that range was 0.5 to 1.6, and it predicted the changes between one laboratory's films no better than assuming none. In–Zn and In–Ga–Zn oxides read 0.45 to 0.75, and no oxide of Hf or Zr could be checked. Other temperatures are nearly unchecked, and the cold values can be much lower still, as Si₃N₄'s was at 100 K.", "at_300_k_w_per_m_k": 0.783, "along_x_y_and_z_at_300_k_w_per_m_k": [0.848, 0.777, 0.723], "by_temperature_w_per_m_k": {"100 K": 0.385, "150 K": 0.535, "200 K": 0.645, "250 K": 0.724, "300 K": 0.783, "400 K": 0.857, "500 K": 0.9, "600 K": 0.926}}, "dielectric_response": {"method": "Perturbation theory in r²SCAN+rVV10 by our DFT code, on a shifted 2×2×2 mesh, with the ions' part from the harmonic modes at Γ. One soft mode can dominate that part in a cell.", "known_error": "These weren't themselves checked against measurements. In 356 oxide cells both constants were a median 2% above those of a method in VASP, whose static constant erred by about 25% against measured oxides. That one was 1.6 to 1.8 times too high for five of nine films with much La or Zr, and only 0.4 to 0.6 of the four highest measured constants, those of Nb₂O₅, SrTa₂O₆, LaLuO₃ and a bismuth borate.", "electronic_dielectric_constant": 3.5, "static_dielectric_constant": 15.8, "mean_born_charges_e": {"Al": 2.79, "La": 4.06, "O": -2.18, "Ta": 5.25}}, "run_times": ["r²SCAN+rVV10 relaxation, perturbation theory with a field and Allen–Feldman sums in our DFT code (101 atoms): 559 s on 16 vCPUs (AMD EPYC)."]}